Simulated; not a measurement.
{"formula": "Ge8Te7Se", "space_group": "R3m", "property": "point defect", "of": {"defect": "Ga on Ge's site", "site": ["Ge", "9b", 0.1585, 0.8415, 0.8318]}, "method": {"name": "DD-RSH-CAM supercell at one k-point, with the atoms held where r²SCAN+rVV10 left them after a search in PBEsol, and corrected for its size", "program": "VASP 6.6.1, with our DFT code for the band gap and the permittivities, and pydefect 0.10.1 for the correction", "known_error": "Seventeen donors' levels were 0.19 eV from measured ones on average, but the six deeper than 0.1 eV were 0.4 off and the worst 1.7."}, "notes": ["Those differ slightly, which adds to the error of any difference between the runs, and can by itself fail a check.", "Only the nearest neighbours are listed, so longer bonds may be left out."], "caution": "Some of these results are doubtful; see the notes after them.", "structure": {"cell": {"a": 8.284, "c": 21.624}, "sites": [["Ge", "3a", 0, 0, 0], ["Ge", "3a", 0, 0, 0.4993], ["Ge", "9b", 0.1585, 0.8415, 0.8318], ["Ge", "9b", 0.1654, 0.8346, 0.334], ["Te", "3a", 0, 0, 0.2663], ["Te", "9b", 0.1665, 0.8335, 0.0991], ["Te", "9b", 0.1666, 0.8334, 0.5991], ["Se", "3a", 0, 0, 0.7716]], "relaxed_in": "r²SCAN+rVV10", "starting_structure": "an ordered model of a disordered alloy, made by putting other elements into a structure from the Materials Project or the Crystallography Open Database and relaxing it with the learned potential PET-OMat"}, "values": {"host_band_gap_eV": 0.46, "stable_charges": [0, -1], "transition_levels": [{"charges": "0/-1", "above_valence_band_eV": null, "below_conduction_band_eV": null}]}, "ground_state": {"method": "r²SCAN+rVV10", "program": "our DFT code", "energy_above_hull_meV_per_atom": 37, "magnetic_order": "none"}, "notes_on_the_results": {"notes": ["Charges from +1 to −1 were calculated, in a supercell of 64 atoms whose images lie 12.0 Å apart. There, at one mean-value k-point, away from Γ, VASP relaxed seven defect structures with PBEsol, and then, with r²SCAN+rVV10, the best at each charge that the defect held. A relaxation stops, often at its first step in the second functional, once it is predicted to gain under 4 meV more in the first or 8 meV in the second, and that gain is counted. One that runs out of steps may have up to 50 meV left. The size correction (after Kumagai and Oba) uses a static permittivity of 32 to 88 by axis, from our DFT code's perturbation theory with r²SCAN. That functional gives this crystal a direct gap of only 0.50 eV, so the permittivity is a rough one, from a coarse k-mesh that avoids the points of high symmetry. Of three sites it is on the one that is lowest at a charge of −1, by 0.07 and 0.08 eV in PBEsol. Its other charges were started only there, and on another site its levels may differ. Of the four sites that Ge has, only three were calculated.", "VASP then ran DD-RSH-CAM on two of the defect's structures and on the perfect cell, with the atoms held. Those are the states that were stable in r²SCAN or might become so, and the hybrid hasn't tested any other charge. The valence-band top is the perfect cell's highest level, moved by r²SCAN's step from its k-point to the true top, and the gap of 0.5 eV is DD-RSH-CAM's by our DFT code. These values leave out spin–orbit coupling, which narrows the ground state's gap by 0.08 eV. DD-RSH-CAM's share of exact exchange falls from 100% at short range to 3% at long range, which is the inverse of the crystal's electronic permittivity, and is half way between at 0.4 Å.", "A carrier is widely spread in the hybrid. In so small a cell its exchange with itself and the size correction then make its level too deep, so that isn't settled. In our tests such acceptors came out 0.15 to 0.35 eV deeper than measured.", "As the Fermi level rises through the gap, the defect's charge goes from 0 to −1. (0/−1) isn't settled, and came out 0.13 eV above the valence-band top and 0.32 eV below the conduction-band bottom. No positive state was found to be stable in the gap.", "Counting from the valence-band top, the study from r²SCAN+rVV10's energies, in HSE06's gap of 0.6 eV, has (0/−1) shallow, under 0.01 eV from the valence-band top by a hydrogen-like model.", "At a charge of −1, it has 1 Se at 2.70 Å and 5 Te at 2.90 to 3.28 Å, where Ge had 1 Se at 2.62 Å and 5 Te at 2.84 to 3.33 Å. At a charge of 0, with one unpaired electron, it has 1 Se at 2.67 Å and 5 Te at 2.89 to 3.34 Å, where Ge had 1 Se at 2.62 Å and 5 Te at 2.84 to 3.33 Å.", "At a charge of 0 a carrier has a wide orbital, which in so small a cell gains up to 0.05 eV too much by exchange with itself, so it may be bound that much less.", "The remaining notes are on the crystal's structure and ground state.", "In r²SCAN+rVV10, a gap as narrow as this crystal's is often half the real one, or less."]}, "run_times": {"this_property": ["Our DFT code, r²SCAN DFPT permittivity and Born charges with their ground state (16 atoms, 98 k-points, 9×9×9 k-mesh for the density and further k-points of its own for the field's response): 27 s on one H100 GPU.", "Our DFT code, RPA@r²SCAN dielectric matrix at one q-point with its ground state (16 atoms, 1 k-point, 1,787 empty bands, 150 eV screening cutoff): 36 s on 16 vCPUs (AMD EPYC).", "Our DFT code, DD-RSH-CAM single point (16 atoms, 50 k-points): 3.1 min on 16 vCPUs (AMD EPYC).", "Our DFT code, DD-RSH-CAM's screened stand-in single point with band energies (16 atoms, 50 k-points, bands at 3 k-points): 3.9 min on 16 vCPUs (AMD EPYC).", "Our DFT code, r²SCAN single point (16 atoms, 3×3×3 k-mesh): 13 s on 4 vCPUs (Intel Xeon 6975P-C).", "Our DFT code, r²SCAN single point (16 atoms, 98 k-points): 8 s on 16 vCPUs (AMD EPYC).", "Our DFT code, r²SCAN single point with band energies (16 atoms, 4×4×4 k-mesh, bands at 51 k-points): 17 s on 16 vCPUs (AMD EPYC).", "Our DFT code, r²SCAN single point with band energies, 4 runs (16 atoms, 4×4×4 k-mesh): from 19 s (bands at 4 k-points) to 55 s (bands at 25 k-points) on 4 vCPUs (Intel Xeon), summing to 2.6 min.", "Our DFT code, HSE06 single point with band energies (16 atoms, 50 k-points, bands at 3 k-points): 10 min on 16 vCPUs (Intel Xeon).", "Our DFT code, r²SCAN DFPT permittivity and Born charges with their ground state (16 atoms, 25 k-points): 45 min on 4 vCPUs (Intel Xeon Platinum 8488C).", "Our DFT code, r²SCAN DFPT Γ-point phonons with their ground state (16 atoms, 25 k-points): 39 min on 16 vCPUs (Intel Xeon).", "pydefect, finite-size charge corrections, 7 runs: 3 to 4 s each on 4 vCPUs (AMD EPYC), summing to 23 s.", "Its runs, timed or not, include those on the perfect crystal, and the semilocal search for the defect's structures."]}}